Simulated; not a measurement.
{"formula": "AlSbO3", "space_group": "R-3", "property": "spin–orbit splittings at the band edges", "method": {"name": "r²SCAN with spin–orbit coupling", "program": "dft", "known_error": "In our tests on 11 semiconductors with no atom heavier than tellurium, r²SCAN's split-off energies were typically 5% under the measured ones (in Carrier and Wei, arXiv:cond-mat/0403409), while its gaps are usually too narrow, and its spin splittings have had only one test against measurement (Sakano et al., arXiv:1205.3005)."}, "notes": ["The bands, and so the gap, were made self-consistent with spin–orbit coupling, with no atom moved.", "The crystal has an inversion, which with time reversal keeps every level twofold, so no band's spins are split.", "Coordinates of k are in the reciprocal axes of the conventional cell.", "The remaining notes are on the crystal's structure and ground state.", "The gap in r²SCAN+rVV10 is typically 20 to 30% too narrow, by our tests."], "caution": "The crystal's structure or ground state is in some doubt; see the notes after the results.", "structure": {"cell": {"a": 4.869, "c": 20.296}, "sites": [["Al", "6c", 0, 0, 0.1667], ["Sb", "6c", 0, 0, 0.4013], ["O", "18f", 0.0003, 0.3528, 0.5511]], "relaxed_in": "r²SCAN+rVV10", "starting_structure": "a calculated one from the Alexandria database"}, "values": {"r²SCAN_gap_without_the_coupling_eV": 3.17, "r²SCAN_gap_with_the_coupling_eV": 3.16, "valence_top_at": "Γ", "conduction_bottom_at": "near k = (0.32, 0.27, 0.36)", "valence_spin_splitting_meV": 0, "valence_spin_splitting_coefficient_α_eV_Å": 0, "conduction_spin_splitting_meV": 0, "conduction_spin_splitting_coefficient_α_eV_Å": 0}, "ground_state": {"method": "r²SCAN+rVV10", "program": "dft", "energy_above_hull_meV_per_atom": 1, "magnetic_order": "none"}, "notes_on_the_results": {"notes": ["Without the coupling, neither edge is a threefold level that lies clear of the other bands, so no split-off energy is given.", "The remaining notes are on the crystal's structure and ground state.", "Learned potentials relaxed some other structures of this formula and put them higher, and DFT didn't calculate them, so one may still be lower."]}, "run_times": {"this_property": ["r²SCAN single point, 2 runs (10 atoms): 4 s (81 k-points) and 7 s (320 k-points) on 4 vCPUs (AMD EPYC).", "r²SCAN single point with band energies, 3 runs (10 atoms, 81 k-points): from 5 s (bands at 23 k-points) to 8 s (bands at 69 k-points) on 4 vCPUs (AMD EPYC), summing to 19 s.", "r²SCAN+SOC single point with band energies (10 atoms, 81 k-points, with a search for the band edges over many further k-points): 8 s on 16 vCPUs (AMD EPYC).", "Together these used 4.1 vCPU-minutes."]}}